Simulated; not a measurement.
{"molecule": "MoCpH", "what": "The cross section and rate for the ionisation of (cyclopentadienyl)hydridomolybdenum by electrons, with its polarisability, in the gas", "formula": "C5H6Mo", "ligands": {"Cp": "cyclopentadienyl"}, "about": "Each species is calculated as one molecule in vacuum, in its lowest form found. Molecules are chosen to fill series, and some have never been made.", "series": ["The ions of MCpH, in the gas", "The ions of MoHX, in the gas", "The ions of MoCpX, in the gas", "The ions of MoCpₙH, in the gas", "The ions of MoCp₂₋ₙHₙ, in the gas", "The ions of MoCpHₙ, in the gas", "The ions of MoCpH(CO)ₙ, in the gas"], "method": {"structure": "The lowest form found of the neutral, a triplet, from starts that the learned potential OrbMol-v2 proposed. It was relaxed in ωB97X-D3(BJ), in PySCF.", "cross_section": "The binary-encounter-Bethe (BEB) model of Kim and Rudd (Phys. Rev. A 50, 3954), a formula with no fitted constant, on the binding and kinetic energies of Hartree–Fock orbitals from PySCF 2.15.1. Those are in def2-TZVP. The level with the largest share (96%) of the orbital that ωB97X-D3(BJ)'s ion lacks is moved to ωB97M-V's vertical ionisation energy, as is any that lies above that, and the others keep Hartree–Fock's energies, which are often too deep. The rates depend strongly on those levels, so they're rougher than the peak. It's the total over all the ions that a collision gives, but leaves out excitation followed by autoionisation. Orbitals of like energies are listed together. Atoms beyond Ne have that basis uncontracted, and SBKJC core potentials, after Huo and Kim (Chem. Phys. Lett. 319, 576). Ionisation from those cores is left out.", "on_G₀W₀'s_levels": "The same sum, on ωB97X-D3(BJ)'s orbitals in that basis, with their binding energies from PySCF's G₀W₀ (density-fitted, by analytic continuation), and with no level moved. Each estimates a band of the photoelectron spectrum, without spin–orbit coupling, though beyond about 20 eV a real band often breaks up into satellites. Levels that DFT puts deeper than 40 eV only keep DFT's energies, and are marked so. A level's make-up is Löwdin's, in the free atoms' orbitals. Each spin has levels of its own, which only roughly stand for the ion's multiplets.", "dipole_and_polarisability": "ωB97M-V without its VV10 term, in PySCF, with all electrons in x2c-TZVPPall and diffuse functions. The polarisability is the electronic part alone, from the dipole in small static fields."}, "checks_against_measurements": ["On 1 measured peak cross section of a transition metal's compound, BEB on Hartree–Fock's levels is off by 0.30 Å² (2.0%), but that is too few to judge. BEB on G₀W₀'s levels is off by 9.7%.", "The rates, and the cross sections away from the peak, aren't checked.", "On 23 measured first photoelectron bands of transition metals' compounds (mostly closed shells), G₀W₀ is off by a mean of 0.25 eV (2.6%) and at most 0.7 eV, which passes the limit of 5% that was set beforehand. Their deeper levels aren't checked.", "On 16 measured polarisabilities (of hydrides, halides, three metallocenes and OsO4), ωB97M-V is off by a mean of 0.31 Å³ (3.6%), which passes the limit of 6% that was set beforehand, as do its trends. It had no case like this one, so this counts as unchecked."], "doubts": ["Some of these results are doubtful; see the notes after them."], "vertical_ionisation_energy_eV": {"ωB97M-V": 6.61, "PBE0-D3(BJ)": 6.5, "r²SCAN-D4": 6.51, "B2GP-PLYP-D3(BJ)": 6.61, "CCSD(T)": 6.64}, "Hartree–Fock_orbitals_[binding_eV,kinetic_eV,electrons]": [[7.2, 44.7, 1, "moved to the ionisation energy"], [8.3, 31.5, 1], [8.9, 45.8, 1], [9.5, 51.2, 1], [9.7, 27.7, 1], [10.1, 32.6, 2], [10.3, 35.7, 1], [10.5, 23.4, 1], [11.1, 32.8, 1], [14.7, 26.9, 2], [14.7, 36.4, 3], [14.9, 36.7, 1], [15.6, 33.8, 4], [19.8, 26.4, 2], [20.6, 35.7, 4], [26.6, 41.4, 4], [32.1, 39.6, 2], [47.5, 50.5, 2], [48.5, 48.9, 1], [51.3, 49.4, 3], [79.5, 32.9, 1], [82.1, 32.5, 1], [306.0, 435.9, 10]], "BEB_cross_section_Å²": {"8 eV": 0.195, "10 eV": 0.768, "12 eV": 2.11, "15 eV": 4.1, "20 eV": 7.58, "30 eV": 12.4, "50 eV": 16.1, "70 eV": 16.8, "100 eV": 16.2, "200 eV": 12.7, "500 eV": 7.45, "1000 eV": 4.51}, "its_peak": {"eV": 70, "Å²": 16.8}, "BEB_rate_coefficient_for_Maxwellian_electrons_m³_per_s": {"kT = 2 eV": {"value": 1.1e-15, "with_the_methods'_highest_and_lowest_ionisation_energies": [1.1e-15, 1.2e-15]}, "kT = 3 eV": {"value": 6.4e-15, "with_the_methods'_highest_and_lowest_ionisation_energies": [6.3e-15, 6.5e-15]}, "kT = 5 eV": {"value": 3.1e-14, "with_the_methods'_highest_and_lowest_ionisation_energies": [3.1e-14, 3.2e-14]}, "kT = 10 eV": {"value": 1.3e-13, "with_the_methods'_highest_and_lowest_ionisation_energies": [1.3e-13, 1.3e-13]}}, "on_G₀W₀'s_levels": {"G₀W₀_levels_[binding_eV,kinetic_eV,electrons,make-up]": [[6.4, 45.3, 1, "81% Mo 4d"], [7.2, 36.8, 1, "55% Mo 4d, 21% Mo 5s"], [7.3, 46.4, 1, "84% Mo 4d"], [7.5, 50.0, 1, "91% Mo 4d"], [9.3, 23.3, 1, "46% H 1s, 34% C 2p"], [9.6, 30.4, 1, "40% C 2p, 30% H 1s"], [10.0, 33.8, 3, "69% C 2p, 21% Mo 4d"], [10.2, 32.2, 1, "43% C 2p, 30% Mo 4d"], [13.5, 28.3, 2, "82% C 2p"], [13.5, 37.1, 4, "77% C 2p"], [14.3, 34.2, 4, "70% C 2p, 24% H 1s"], [18.0, 26.7, 2, "54% C 2p, 29% H 1s"], [18.4, 36.6, 4, "48% C 2p, 26% C 2s"], [22.9, 42.3, 4, "54% C 2s, 28% C 2p"], [27.2, 40.1, 2, "61% C 2s, 23% C 2p"], [43.3, 50.4, 2, "99% Mo 4p", "DFT's"], [44.7, 49.6, 3, "98% Mo 4p", "DFT's"], [45.7, 49.4, 1, "96% Mo 4p", "DFT's"], [71.5, 33.1, 2, "96% Mo 4s", "DFT's"], [280.1, 435.4, 10, "99% C 1s", "DFT's"]], "BEB_cross_section_Å²": {"8 eV": 0.473, "10 eV": 1.54, "12 eV": 3.23, "15 eV": 5.73, "20 eV": 9.81, "30 eV": 15.2, "50 eV": 19.0, "70 eV": 19.6, "100 eV": 18.7, "200 eV": 14.5, "500 eV": 8.42, "1000 eV": 5.08}, "its_peak": {"eV": 66, "Å²": 19.6}, "BEB_rate_coefficient_for_Maxwellian_electrons_m³_per_s": {"kT = 2 eV": 1.9e-15, "kT = 3 eV": 9.5e-15, "kT = 5 eV": 4.3e-14, "kT = 10 eV": 1.7e-13}, "agreement": "Its first level, at 6.37 eV, is 4% below ωB97M-V's vertical ionisation energy without its spin–orbit shift. Its peak is 17% above that on Hartree–Fock's levels, and its rate at kT = 3 eV is 49% above theirs."}, "in_ωB97M-V": {"dipole_moment_D": 2.61, "mean_polarisability_Å³": 14.2}, "atoms_in_ωB97X-D3(BJ)_Å": "Mo 0.000 0.000 0.000; C 2.229 0.642 -0.124; C 1.417 1.552 0.616; C 0.874 0.834 1.748; C 1.342 -0.530 1.647; C 2.184 -0.615 0.498; H 2.739 0.865 -1.050; H 1.294 2.604 0.407; H 0.301 1.257 2.559; H 1.153 -1.325 2.352; H 2.652 -1.516 0.127; H -1.791 -0.079 -0.285", "notes_on_the_results": {"doubts": ["The quintet of MoCpH lies too close to its triplet to be sure of its spin."]}, "run_times": ["ωB97X-D3(BJ) relaxations of a neutral species, with its vibrations, and its single points in four functionals and with spin–orbit coupling, and its ions at that structure, its Hartree–Fock orbitals and its dipole in small fields, in PySCF (12 atoms): 1,597 s on 8 vCPUs (AMD EPYC).", "ωB97X-D3(BJ) single points of a neutral and its cation, with the neutral's Hartree–Fock orbitals and G0W0 levels, in PySCF (12 atoms): 148 s on 4 vCPUs (Intel Xeon)."]}